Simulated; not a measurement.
{"series": "decomposition of an adsorbed fragment, as the crystal changes (reaction: SbH* → Sb* + H*; face: (001)-2×1; cover of the other sites: none; site: the two atoms of one dimer, bridged)", "what_changes": "the crystal", "about": "These values are gathered from the members' own records, and the series may have further members that aren't given here. A pair of members is compared in the methods that have both. The methods disagree on it if two put it in opposite orders, each by more than any stated margin, and it's otherwise too close to tell if one is within that margin. Signs are counted likewise. A percentage is null where the mean size is within the margin. Agreement between methods doesn't show that they're right.", "quantities": [{"quantity": "the barrier from the lowest earlier minimum on the surface to the saddle, in eV", "methods_and_checks": ["Plane-wave PAW DFT on slabs in the DFT code, with no zero-point terms. A learned potential proposed the structures, r²SCAN+rVV10 converged them, and any other method is a single point on those. This sort of step missed our check against measurements. Against a barrier that we estimated from the measured lifetime of SiH₃ on Si(001) and an assumed prefactor, with zero-point terms added and the lowest of our mechanisms, r²SCAN+rVV10 was 0.34 eV too low (36% of its size). On the same structures the error was 0.34 eV (37%) in HSE06-D3(BJ), 0.53 eV (56%) in rev-vdW-DF2, 0.40 eV (43%) in RPBE. RPBE has no dispersion term, so can put a state that dispersion binds, as it does a large adsorbed molecule, far too high. The methods' agreement is therefore also counted without it."], "members": [{"member": "Ge, bridging the two atoms of one dimer (Ge and Ge)", "r²SCAN+rVV10": 0.75, "HSE06-D3(BJ)": 0.88, "rev-vdW-DF2": 0.75, "RPBE": 0.78}, {"member": "Si, bridging the two atoms of one dimer (Si and Si)", "r²SCAN+rVV10": 0.39, "HSE06-D3(BJ)": 0.54, "rev-vdW-DF2": 0.36, "RPBE": 0.37}], "agreement": {"margin": 0.03, "all methods but RPBE": {"on_each_member's_sign": {"agree": 2, "disagree": 0}, "on_each_pair's_order": {"agree": 1, "disagree": 0}}, "all methods": {"on_each_member's_sign": {"agree": 2, "disagree": 0}, "on_each_pair's_order": {"agree": 1, "disagree": 0}}, "HSE06-D3(BJ) against r²SCAN+rVV10": {"on_each_member's_sign": {"agree": 2, "disagree": 0}, "on_each_pair's_order": {"agree": 1, "disagree": 0}, "mean_difference": 0.14, "mean_absolute_difference_as_percent_of_the_mean_size": 24.6, "mean_absolute_difference_in_changes_between_members_as_percent_of_their_mean_size": 5.6}, "rev-vdW-DF2 against r²SCAN+rVV10": {"on_each_member's_sign": {"agree": 2, "disagree": 0}, "on_each_pair's_order": {"agree": 1, "disagree": 0}, "mean_difference": -0.015, "mean_absolute_difference_as_percent_of_the_mean_size": 2.6, "mean_absolute_difference_in_changes_between_members_as_percent_of_their_mean_size": 8.3}, "RPBE against r²SCAN+rVV10": {"on_each_member's_sign": {"agree": 2, "disagree": 0}, "on_each_pair's_order": {"agree": 1, "disagree": 0}, "mean_difference": 0.005, "mean_absolute_difference_as_percent_of_the_mean_size": 4.4, "mean_absolute_difference_in_changes_between_members_as_percent_of_their_mean_size": 13.9}}}, {"quantity": "the largest rise on the whole way from the reactants to the products, any desorption included, in eV", "methods_and_checks": ["Plane-wave PAW DFT on slabs in the DFT code, with no zero-point terms. A learned potential proposed the structures, r²SCAN+rVV10 converged them, and any other method is a single point on those. This sort of step missed our check against measurements. Against a barrier that we estimated from the measured lifetime of SiH₃ on Si(001) and an assumed prefactor, with zero-point terms added and the lowest of our mechanisms, r²SCAN+rVV10 was 0.34 eV too low (36% of its size). On the same structures the error was 0.34 eV (37%) in HSE06-D3(BJ), 0.53 eV (56%) in rev-vdW-DF2, 0.40 eV (43%) in RPBE. RPBE has no dispersion term, so can put a state that dispersion binds, as it does a large adsorbed molecule, far too high. The methods' agreement is therefore also counted without it."], "members": [{"member": "Ge, bridging the two atoms of one dimer (Ge and Ge)", "r²SCAN+rVV10": 0.75, "HSE06-D3(BJ)": 0.88, "rev-vdW-DF2": 0.75, "RPBE": 0.78}, {"member": "Si, bridging the two atoms of one dimer (Si and Si)", "r²SCAN+rVV10": 0.39, "HSE06-D3(BJ)": 0.54, "rev-vdW-DF2": 0.36, "RPBE": 0.37}], "agreement": {"margin": 0.03, "all methods but RPBE": {"on_each_member's_sign": {"agree": 2, "disagree": 0}, "on_each_pair's_order": {"agree": 1, "disagree": 0}}, "all methods": {"on_each_member's_sign": {"agree": 2, "disagree": 0}, "on_each_pair's_order": {"agree": 1, "disagree": 0}}, "HSE06-D3(BJ) against r²SCAN+rVV10": {"on_each_member's_sign": {"agree": 2, "disagree": 0}, "on_each_pair's_order": {"agree": 1, "disagree": 0}, "mean_difference": 0.14, "mean_absolute_difference_as_percent_of_the_mean_size": 24.6, "mean_absolute_difference_in_changes_between_members_as_percent_of_their_mean_size": 5.6}, "rev-vdW-DF2 against r²SCAN+rVV10": {"on_each_member's_sign": {"agree": 2, "disagree": 0}, "on_each_pair's_order": {"agree": 1, "disagree": 0}, "mean_difference": -0.015, "mean_absolute_difference_as_percent_of_the_mean_size": 2.6, "mean_absolute_difference_in_changes_between_members_as_percent_of_their_mean_size": 8.3}, "RPBE against r²SCAN+rVV10": {"on_each_member's_sign": {"agree": 2, "disagree": 0}, "on_each_pair's_order": {"agree": 1, "disagree": 0}, "mean_difference": 0.005, "mean_absolute_difference_as_percent_of_the_mean_size": 4.4, "mean_absolute_difference_in_changes_between_members_as_percent_of_their_mean_size": 13.9}}}, {"quantity": "the reaction energy, in eV", "methods_and_checks": ["Plane-wave PAW DFT on slabs in the DFT code, with no zero-point terms. A learned potential proposed the structures, r²SCAN+rVV10 converged them, and any other method is a single point on those. This sort of step missed our check against measurements. Against a barrier that we estimated from the measured lifetime of SiH₃ on Si(001) and an assumed prefactor, with zero-point terms added and the lowest of our mechanisms, r²SCAN+rVV10 was 0.34 eV too low (36% of its size). On the same structures the error was 0.34 eV (37%) in HSE06-D3(BJ), 0.53 eV (56%) in rev-vdW-DF2, 0.40 eV (43%) in RPBE. RPBE has no dispersion term, so can put a state that dispersion binds, as it does a large adsorbed molecule, far too high. The methods' agreement is therefore also counted without it."], "members": [{"member": "Ge, bridging the two atoms of one dimer (Ge and Ge)", "r²SCAN+rVV10": 0.06, "HSE06-D3(BJ)": 0.21, "rev-vdW-DF2": 0.12, "RPBE": 0.18}, {"member": "Si, bridging the two atoms of one dimer (Si and Si)", "r²SCAN+rVV10": -0.47, "HSE06-D3(BJ)": -0.35, "rev-vdW-DF2": -0.44, "RPBE": -0.4}], "agreement": {"margin": 0.03, "all methods but RPBE": {"on_each_member's_sign": {"agree": 2, "disagree": 0}, "on_each_pair's_order": {"agree": 1, "disagree": 0}}, "all methods": {"on_each_member's_sign": {"agree": 2, "disagree": 0}, "on_each_pair's_order": {"agree": 1, "disagree": 0}}, "HSE06-D3(BJ) against r²SCAN+rVV10": {"on_each_member's_sign": {"agree": 2, "disagree": 0}, "on_each_pair's_order": {"agree": 1, "disagree": 0}, "mean_difference": 0.135, "mean_absolute_difference_as_percent_of_the_mean_size": 50.9, "mean_absolute_difference_in_changes_between_members_as_percent_of_their_mean_size": 5.7}, "rev-vdW-DF2 against r²SCAN+rVV10": {"on_each_member's_sign": {"agree": 2, "disagree": 0}, "on_each_pair's_order": {"agree": 1, "disagree": 0}, "mean_difference": 0.045, "mean_absolute_difference_as_percent_of_the_mean_size": 17.0, "mean_absolute_difference_in_changes_between_members_as_percent_of_their_mean_size": 5.7}, "RPBE against r²SCAN+rVV10": {"on_each_member's_sign": {"agree": 2, "disagree": 0}, "on_each_pair's_order": {"agree": 1, "disagree": 0}, "mean_difference": 0.095, "mean_absolute_difference_as_percent_of_the_mean_size": 35.8, "mean_absolute_difference_in_changes_between_members_as_percent_of_their_mean_size": 9.4}}}]}